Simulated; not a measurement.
{"formula": "V2Pd9Ga", "space_group": "P4/mmm", "property": "relaxed structure and formation energy", "method": {"name": "r²SCAN", "program": "dft", "known_error": "On magnetic metals in our tests, it missed measured formation enthalpies by 0.08 eV per atom and volumes by 2% on average. Its competing phases and elements may have used any of our builds. Put on one zero, their energies agreed within 0.13 meV per atom in nine of ten, but about one magnetic run in fifty ended in another state."}, "notes": ["A learned potential took the relaxation's first steps, and DFT finished it. No distortion of lower symmetry was looked for, except any that an order of spins or orbitals brings, so the crystal may be unstable against one.", "The hull is built from a list of measured and predicted phases of these elements, in the same method. Most of those were relaxed by a learned potential and then loosely by DFT, which in a few left the potential's cell as it was.", "In our tests the cohesive energies of 22 transition metals missed by 0.4 eV per atom on average, and a compound carries its elements' errors in proportion.", "The states at the Fermi level are averaged over about 0.1 eV.", "A label such as Pd1 counts that element's sites, in the structure's order.", "The formation energy is relative to bcc V, fcc Pd (ferromagnetic in r²SCAN, unlike the real metal; the moments lower that metal by about 10 meV per Pd atom) and α-Ga.", "Our list of phases has no other structure of this formula, so none was compared.", "r²SCAN can give a metal moments that are too large, or that the real one lacks, and can choose the wrong order."], "values": {"formation_energy_eV_per_atom": -0.353, "energy_above_hull_meV_per_atom": 3, "cohesive_energy_eV_per_atom": 4.44, "band_gap_eV": 0.0, "states_at_fermi_level_per_eV_per_atom": 0.57, "unenhanced_sommerfeld_coefficient_mJ_per_K2_per_mol_of_atoms": 1.35, "density_g_per_cm3": 10.73, "volume_Å3_per_atom": 14.57, "magnetic_order": "antiferromagnetic", "kind_of_order_is_decided_in_this_method": true, "net_moment_μB_per_formula_unit": 0.0, "dimensions_of_bonding": 3, "is_polar": false, "nearest_neighbours_Å": {"V–Pd": 2.69, "Pd–Ga": 2.73, "Pd–Pd": 2.73}, "neighbours": {"V": "12 Pd (4 at 2.69, 4 at 2.73 and 4 at 2.78 Å) [cuboctahedron]", "Pd1": "4 Ga at 2.73 Å and 8 Pd at 2.77 Å [cuboctahedron]", "Pd2": "8 Pd (4 at 2.73 and 4 at 2.74 Å) and 4 V at 2.78 Å [cuboctahedron]", "Pd3": "8 Pd (4 at 2.73 and 4 at 2.74 Å) and 4 V at 2.73 Å [cuboctahedron]", "Pd4": "2 V at 2.69 Å, 8 Pd (6 at 2.73 and 2 at 2.77 Å) and 2 Ga at 2.77 Å [cuboctahedron]", "Ga": "12 Pd (4 at 2.73 and 8 at 2.77 Å) [cuboctahedron]"}, "shortest_distances_of_other_pairs_Å": {"V–Ga": 3.85, "V–V": 3.86, "Ga–Ga": 3.86}, "lowest_mixture_of_other_formulas": [{"formula": "VPd3", "space_group": "I4/mmm", "share_of_atoms": 0.6, "formation_energy_eV_per_atom": -0.278, "structure_is_from": "the Materials Project"}, {"formula": "Pd13Ga5", "space_group": "C2/m", "share_of_atoms": 0.3, "formation_energy_eV_per_atom": -0.558, "structure_is_from": "the Materials Project"}, {"formula": "VPd5", "space_group": "Cmmm", "share_of_atoms": 0.1, "formation_energy_eV_per_atom": -0.224, "structure_is_from": "Alexandria"}], "energy_above_that_mixture_meV_per_atom": 3}, "structure": {"cell": {"a": 3.864, "c": 11.707}, "sites": [["V", "2g", 0, 0, 0.3291], ["Pd", "1c", 0.5, 0.5, 0], ["Pd", "2e", 0, 0.5, 0.5], ["Pd", "2h", 0.5, 0.5, 0.3344], ["Pd", "4i", 0, 0.5, 0.1694], ["Ga", "1a", 0, 0, 0]], "relaxed_in": "r²SCAN", "before_relaxation": {"source": "a calculated one from the Alexandria database", "space_group": "P4/mmm", "cell": {"a": 3.895, "c": 11.761}, "sites": [["V", "2g", 0, 0, 0.3301], ["Pd", "1c", 0.5, 0.5, 0], ["Pd", "2e", 0, 0.5, 0.5], ["Pd", "2h", 0.5, 0.5, 0.3354], ["Pd", "4i", 0, 0.5, 0.1715], ["Ga", "1a", 0, 0, 0]]}}, "run_times": {"relaxation_and_ground_state": ["The learned potential PET-OMat, first guess at the structure, which DFT may not use (12 atoms): 9 s on 4 vCPUs (AMD EPYC).", "r²SCAN single point, 7 runs (12 atoms): from 11 s (243 k-points, light settings) to 27 s (243 k-points, spin-polarised, light settings) on 4 vCPUs (AMD EPYC), summing to 2.4 min.", "r²SCAN single point, 12 runs (spin-polarised): from 14 s (24 atoms, 100 k-points, light settings) to 49 s (24 atoms, 294 k-points) on 16 vCPUs (AMD EPYC), summing to 4.9 min.", "r²SCAN relaxation (12 atoms, 200 k-points, spin-polarised, 5 steps): 18 s on 16 vCPUs (AMD EPYC).", "r²SCAN single point with band energies (24 atoms, 294 k-points, bands at 72 k-points, spin-polarised): 67 s on 16 vCPUs (AMD EPYC).", "Together these used 1.8 vCPU-hours."]}}